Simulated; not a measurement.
{"formula": "In5Te", "space_group": "Cm", "property": "phonon-limited electrical resistivity", "method": {"name": "An attempt at harmonic phonons and their coupling to the electrons by linear response in r²SCAN, without spin–orbit coupling", "program": "dft", "known_error": "In our tests, several metals that have been made had an imaginary phonon in PBEsol, and of the 48 that didn't, three had one in r²SCAN."}, "caution": "The crystal's structure or ground state is in some doubt; see the notes after the results.", "values": {"resistivity_300K_microohm_cm": null}, "structure": {"cell": {"a": 12.706, "b": 4.119, "c": 8.027, "beta": 123.53}, "sites": [["In", "2a", 0, 0, 0], ["In", "2a", 0.1116, 0, 0.7531], ["In", "2a", 0.3175, 0, 0.6595], ["In", "2a", 0.4592, 0, 0.4132], ["In", "2a", 0.7849, 0, 1.0691], ["Te", "2a", 0.6641, 0, 0.3203]], "relaxed_in": "r²SCAN", "starting_structure": "a calculated one from the Alexandria database"}, "ground_state": {"method": "r²SCAN", "program": "dft", "energy_above_hull_meV_per_atom": 71, "magnetic_order": "none"}, "notes_on_the_results": {"notes": ["No value is given. In r²SCAN it has an imaginary harmonic phonon, of 0.9i meV at q = (0, 0.33, 0.5) in the reciprocal axes of the cell that is given, which is small enough to be an error of the meshes or the functional. In that phonon, In has 96% of the atoms' mean square displacement. That displacement is 53% along b and 47% in the plane of a and c. Of the mean square motion between In and its nearest neighbours (Te and In), 3% is along the bonds and the rest across them. The interpolated phonons have a larger imaginary one, of 1.5i meV, which may be a real instability or the interpolation's fault. There were 2 runs, in which the phonons' mesh, the k-points and the Fermi surface's mesh stood for supercells of the following widths. At 12, 37 and 99 Å, a calculated phonon was imaginary, at 0.6i meV. At 12, 49 and 99 Å, a calculated phonon was imaginary, at 0.9i meV.", "The remaining notes are on the crystal's structure and ground state.", "The crystal's relaxation moved far from the starting structure."]}, "run_times": {"this_property": ["r²SCAN single point, 2 runs (6 atoms): 5 s (60 k-points) and 29 s (540 k-points) on 4 vCPUs.", "r²SCAN relaxation (6 atoms, 225 k-points, 2 steps): 21 s on 4 vCPUs (Intel Xeon 6975P-C).", "r²SCAN DFPT electron–phonon coupling with its ground state, Boltzmann resistivity and Eliashberg equations, completed despite an imaginary phonon, 2 runs (6 atoms, 12-point q-mesh, 6,144-point fine k- and q-mesh): 38 min (768 k-points) and 43 min (324 k-points) on 60 vCPUs (AMD EPYC).", "Together these used 81 vCPU-hours."]}}